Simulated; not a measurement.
{"material": "Au(111) on HfSiO₄(101) (zircon structure)", "family": "metal films on oxides and halides", "design": {"metal": "Au(111)", "substrate": "HfSiO4(101)"}, "interface": "Au(111) on HfSiO₄(101) (zircon structure)", "metal_structure": "fcc", "model": "A clean film on a clean face, at 0 K. It is strained to a common cell with at least six of its atoms to a layer, and never to a smaller one or a multiple of that, even where the two lattices match, so it usually meets the face at many different sites. The work of adhesion is the work to part them, or twice the metal's surface energy if that is less. The contact angle follows from it by the Young–Dupré equation.", "method": "r²SCAN+rVV10 with PAW at 450 eV, in the DFT code. The learned potential PET-MAD searched for the face's reconstruction and the film's placing, and DFT relaxed the lowest that it found, with the ceramic's lower half held and the film's outer layers rigid. There is no dipole correction. Each material's crystal and surface energy, and an insulator's band edges, were calculated once beforehand, and aren't among this design's timed runs.", "check_against_measurements": {"summary": "The work of adhesion was compared with published wetting, mostly read at second hand (Harding 1970, Ogino 1973, Li 1992, Gladkikh 2015, and others). Nearly all is of liquid drops, whose works were divided by 0.78, the median ratio of the liquids' measured tensions to the calculated surface energies. On 46 pairs, changes were 0.73 J/m² off, against 0.84 for predicting none, but changes of substrate alone were no better than predicting none, and Fe, Co and Ni on silica came out about 1 J/m² too low. So the least change is supported only for a change of metal. A single contact angle, fitted to all pairs, does better, at 0.60. Pairs that reacted in the laboratory were left out, though some are allowed here, such as Ti on MgO. The angle was not scored, and the height and the barrier are unchecked. Three pairs that were found later, on Y₂O₃ and BaTiO₃, were missed by 0.4 to 0.6 J/m², and leave those figures nearly as they are. Only 16 of the listed crystals were compared, so the rest are unchecked, as are films of Sb, Bi and compounds.", "properties": {"work of adhesion": {"bar": "missed, with an error in a change of 0.73 J/m² where at most 0.45 was allowed, and 73% of signs right where 80% were needed", "least_change_taken_as_resolved": "0.8 J/m²"}}, "failed": {"a work of adhesion's change between two substrates": "an error in a change of 0.68 J/m², against a bar of 0.45 and 0.60 for predicting no change"}}, "work_of_adhesion_J_per_m2": 0.94, "work_to_part_J_per_m2": 0.94, "work_to_part_before_sides_relax_J_per_m2": 1.02, "work_to_part_by_PET_MAD_J_per_m2": 0.45, "given_back_as_sides_relax_J_per_m2": {"film": 0.01, "ceramic": 0.07}, "contact_angle_degrees": 104, "metal_surface_energy_J_per_m2": 1.22, "ceramic_surface_energy_mean_of_both_faces_J_per_m2": 2.01, "first_layer_above_highest_ceramic_atom_angstrom": 2.55, "first_layer_to_nearest_ceramic_atom": {"Au–Hf": {"least_angstrom": 2.89, "mean_angstrom": 3.33, "film_atoms": 8, "film_atoms_near_the_least": 5, "near_means_within_angstrom": 0.35}, "Au–O": {"least_angstrom": 2.51, "mean_angstrom": 2.92, "film_atoms": 8, "film_atoms_near_the_least": 2, "near_means_within_angstrom": 0.35}, "Au–Si": {"least_angstrom": 3.55, "mean_angstrom": 3.92, "film_atoms": 8, "film_atoms_near_the_least": 5, "near_means_within_angstrom": 0.35}}, "in_the_top_angstrom_of_a_cell_of_the_bare_face": "4 O, 1 Hf and 1 Si", "area_angstrom2": 58.3, "film_principal_strains": [0.0564, -0.0532], "angle_as_laid_between_film_shortest_in_plane_bond_and_face_shortest_repeat_degrees": 0.0, "k_mesh": [5, 3, 1], "electron_barrier_with_HSE06_edges_eV": 4.47, "ceramic_HSE06_gap_on_its_mesh_eV": 7.3, "barrier_range_over_the_middle_atoms_eV": 0.79, "barrier_definition": "The bulk's HSE06 conduction edge, lined up on the electrostatic potential at the slab's middle atoms, less the slab's r²SCAN+rVV10 Fermi level. The range is the span of those atoms' line-ups. That span is between single sites of a thin, relaxed slab, and isn't the mean's error. In 173 test designs the innermost atoms alone moved the mean by at most about 0.25 eV.", "bulk_HSE06_and_r2SCAN_edges_seconds_on_16_CPUs": 36, "structure_relaxed_by_PET_MAD": {"cell_angstrom": [[5.518, 0.0, 0.0], [2.295, 10.556, 0.0], [0.0, 0.0, 28.075]], "elements": ["Hf", "Hf", "O", "O", "O", "O", "O", "O", "O", "O", "Si", "Si", "Si", "Si", "O", "O", "O", "O", "O", "O", "O", "O", "Hf", "Hf", "Hf", "Hf", "O", "O", "O", "O", "O", "O", "O", "O", "Si", "Si", "Si", "Si", "O", "O", "O", "O", "O", "O", "O", "O", "Hf", "Hf", "Au", "Au", "Au", "Au", "Au", "Au", "Au", "Au", "Au", "Au", "Au", "Au", "Au", "Au", "Au", "Au", "Au", "Au", "Au", "Au", "Au", "Au", "Au", "Au", "Au", "Au", "Au", "Au", "Au", "Au", "Au", "Au"], "positions_angstrom": [[0.787, 1.461, 5.626], [4.694, 6.739, 5.626], [1.772, 3.197, 5.501], [5.679, 8.475, 5.501], [3.321, 5.29, 5.5], [4.933, 0.012, 5.5], [4.683, 2.662, 5.895], [3.071, 7.94, 5.895], [2.343, 0.309, 6.289], [6.25, 5.587, 6.289], [2.073, 4.594, 6.246], [5.98, 9.872, 6.246], [4.738, 2.62, 7.476], [3.127, 7.898, 7.476], [0.556, 1.631, 7.64], [4.463, 6.909, 7.64], [2.191, 4.507, 7.919], [6.098, 9.785, 7.919], [3.47, 2.039, 8.279], [1.858, 7.317, 8.279], [4.924, 4.003, 8.279], [3.313, 9.281, 8.279], [2.064, 0.515, 8.593], [5.97, 5.793, 8.593], [3.144, 3.801, 9.656], [7.05, 9.078, 9.661], [0.309, 0.296, 10.002], [4.217, 5.577, 10.003], [1.758, 2.256, 10.009], [5.667, 7.535, 10.012], [1.445, 5.065, 10.318], [5.338, 10.343, 10.346], [4.648, 2.673, 10.65], [3.046, 7.968, 10.658], [0.459, 1.697, 10.799], [4.366, 6.979, 10.801], [1.55, 4.977, 11.975], [5.461, 10.252, 12.003], [2.876, 3.995, 11.968], [6.795, 9.283, 11.973], [0.511, 1.641, 12.393], [4.422, 6.922, 12.393], [5.794, 4.318, 12.684], [4.206, 9.582, 12.757], [3.403, 1.102, 12.758], [1.788, 6.386, 12.709], [4.414, 2.866, 12.73], [2.794, 8.124, 12.743], [10.088, 3.883, 15.444], [7.338, 3.854, 15.41], [11.37, 6.507, 15.357], [8.614, 6.498, 15.418], [7.14, 9.105, 15.367], [9.9, 9.174, 15.357], [6.08, 1.216, 15.363], [8.84, 1.245, 15.35], [10.225, 2.16, 17.806], [7.467, 2.17, 17.79], [5.957, 4.831, 17.817], [8.714, 4.832, 17.835], [7.221, 7.466, 17.822], [9.987, 7.485, 17.778], [8.497, 10.099, 17.793], [11.254, 10.108, 17.777], [4.806, 0.477, 20.208], [7.566, 0.477, 20.208], [6.07, 3.116, 20.208], [8.829, 3.116, 20.208], [7.334, 5.755, 20.208], [10.093, 5.755, 20.208], [8.597, 8.394, 20.208], [11.357, 8.394, 20.208], [10.17, 3.996, 22.575], [7.411, 3.996, 22.575], [11.434, 6.635, 22.575], [8.675, 6.635, 22.575], [7.179, 9.274, 22.575], [9.938, 9.274, 22.575], [6.147, 1.357, 22.575], [8.907, 1.357, 22.575]]}, "structure_relaxed_by_DFT": {"cell_angstrom": [[5.518, 0.0, 0.0], [2.295, 10.556, 0.0], [0.0, 0.0, 28.075]], "elements": ["Hf", "Hf", "O", "O", "O", "O", "O", "O", "O", "O", "Si", "Si", "Si", "Si", "O", "O", "O", "O", "O", "O", "O", "O", "Hf", "Hf", "Hf", "Hf", "O", "O", "O", "O", "O", "O", "O", "O", "Si", "Si", "Si", "Si", "O", "O", "O", "O", "O", "O", "O", "O", "Hf", "Hf", "Au", "Au", "Au", "Au", "Au", "Au", "Au", "Au", "Au", "Au", "Au", "Au", "Au", "Au", "Au", "Au", "Au", "Au", "Au", "Au", "Au", "Au", "Au", "Au", "Au", "Au", "Au", "Au", "Au", "Au", "Au", "Au"], "positions_angstrom": [[0.787, 1.461, 5.626], [4.694, 6.739, 5.626], [1.772, 3.197, 5.501], [5.679, 8.475, 5.501], [3.321, 5.29, 5.5], [4.933, 0.012, 5.5], [4.683, 2.662, 5.895], [3.071, 7.94, 5.895], [2.343, 0.309, 6.289], [6.25, 5.587, 6.289], [2.073, 4.594, 6.246], [5.98, 9.872, 6.246], [4.738, 2.62, 7.476], [3.127, 7.898, 7.476], [0.556, 1.631, 7.64], [4.463, 6.909, 7.64], [2.191, 4.507, 7.919], [6.098, 9.785, 7.919], [3.47, 2.039, 8.279], [1.858, 7.317, 8.279], [4.924, 4.003, 8.279], [3.313, 9.281, 8.279], [2.064, 0.515, 8.593], [5.97, 5.793, 8.593], [3.147, 3.801, 9.648], [7.052, 9.078, 9.654], [0.307, 0.297, 10.002], [4.216, 5.578, 10.001], [1.758, 2.262, 10.011], [5.666, 7.542, 10.011], [1.447, 5.074, 10.323], [5.337, 10.352, 10.357], [4.65, 2.673, 10.648], [3.045, 7.97, 10.654], [0.461, 1.696, 10.798], [4.367, 6.98, 10.795], [1.558, 4.983, 11.978], [5.469, 10.255, 12.013], [2.885, 4.004, 11.977], [6.801, 9.287, 11.986], [0.511, 1.639, 12.396], [4.419, 6.922, 12.391], [5.808, 4.314, 12.696], [4.216, 9.579, 12.776], [3.409, 1.109, 12.773], [1.789, 6.39, 12.727], [4.422, 2.876, 12.722], [2.798, 8.125, 12.736], [10.058, 3.903, 15.42], [7.309, 3.872, 15.34], [11.373, 6.526, 15.28], [8.618, 6.487, 15.363], [7.164, 9.122, 15.332], [9.924, 9.168, 15.277], [6.082, 1.228, 15.29], [8.844, 1.256, 15.28], [10.234, 2.15, 17.716], [7.473, 2.159, 17.69], [5.953, 4.834, 17.723], [8.703, 4.827, 17.755], [7.224, 7.457, 17.729], [9.992, 7.479, 17.688], [8.506, 10.096, 17.701], [11.259, 10.103, 17.68], [4.802, 0.467, 20.065], [7.561, 0.467, 20.065], [6.066, 3.106, 20.065], [8.825, 3.106, 20.065], [7.329, 5.745, 20.065], [10.088, 5.745, 20.065], [8.593, 8.384, 20.065], [11.352, 8.384, 20.065], [10.166, 3.986, 22.432], [7.407, 3.986, 22.432], [11.429, 6.624, 22.432], [8.67, 6.624, 22.432], [7.175, 9.263, 22.432], [9.934, 9.263, 22.432], [6.143, 1.347, 22.432], [8.902, 1.347, 22.432]]}, "run_times": ["search of a film's placings with PET-MAD (80 atoms): 56 s on 16 vCPUs (AMD EPYC).", "r²SCAN+rVV10 relaxation of a slab, 5 runs (32 to 80 atoms): 70 to 228 s each on 16 vCPUs (AMD EPYC).", "r²SCAN+rVV10 levels of a slab (80 atoms): 64 s on 16 vCPUs (AMD EPYC)."]}